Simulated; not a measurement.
{"formula": "BaPt2O6", "space_group": "P-31m", "property": "surface energy and work function", "of": {"face": "(1 0 -1 2)", "termination": "O, with Pt at 0.11 Å beneath it as cut"}, "method": {"name": "r²SCAN on a slab", "program": "dft", "known_error": "In our r²SCAN tests on four faces of Fe and Ni, work functions were 0.25 to 1.0 eV too low, and Fe's mean surface energy matched measurement; other magnets' are untested."}, "notes": ["The slab was started in the crystal's magnetic order, and no other was tried at the face.", "The surface stress is rough: in our test on one face of a metal, it went from 0.8 to 1.9 N/m with the mesh and the thickness.", "The moments are sizes, for each element's outermost atoms, however deep those lie. Each is within a sphere whose radius is about 0.4 of its atom's shortest bond, so a change in that bond at the face changes the value by that alone.", "The cut breaks 7.0 Ba–O (2.67 Å) and 7.0 Pt–O (1.98 Å) bonds per nm², for the two new faces together.", "The slab is bare and stoichiometric. A learned potential (PET-OMat) chose its cut and starting positions, from which r²SCAN relaxed it. A reconstruction may have been missed, and no other thickness was tried.", "The values leave out spin–orbit coupling.", "The remaining notes are on the crystal's structure and ground state.", "Without a U, r²SCAN can turn an insulating oxide or halide with moments into a metal.", "The magnetic orders were compared without spin–orbit coupling, which is strong on Pt, and can change which is lowest.", "r²SCAN can give a metal moments that are too large, or that the real one lacks, and can choose the wrong order."], "caution": "Some of these results are doubtful; see the notes after them.", "values": {"surface_energy_J_per_m2": 0.88, "work_function_eV": 5.79, "tensile_surface_stress_averaged_over_directions_N_per_m": 0.3, "outer_atoms_move_out_from_slab_middle_A": {"O": -0.35}, "moment_within_spheres_of_topmost_atoms_μB": {"Pt": 0.68}, "their_moment_within_spheres_in_the_crystal_μB": {"Pt": 0.31}}, "structure": {"cell": {"a": 5.273, "c": 5.731}, "sites": [["Ba", "1a", 0, 0, 0], ["Pt", "2d", "1/3", "2/3", 0.5], ["O", "6k", 0.3779, 0, 0.3107]], "relaxed_in": "r²SCAN", "starting_structure": "a calculated one from the Open Quantum Materials Database", "slab": {"atoms": 90, "thickness_A": 12.1, "surface_cell": {"a": 5.27, "b": 21.56, "gamma": 90.0}}}, "ground_state": {"method": "r²SCAN", "program": "dft", "energy_above_hull_meV_per_atom": 45, "magnetic_order": "antiferromagnetic"}, "notes_on_the_results": {"notes": ["Relaxing moves O atoms by up to 1.7 Å, so the values are of a face that has rearranged, and may no longer end as it was cut.", "Another cut of this face gives 0.94 J/m².", "The remaining notes are on the crystal's structure and ground state.", "The Pt ions lie on a symmetry axis and, by a rough count from the net moment, may have their d level partly filled, and no run started from a Jahn–Teller distortion that alternates from ion to ion. So r²SCAN could have missed a gap that needs such a distortion, or an order of the orbitals or charges.", "Spin–orbit coupling takes the ground state's density of states at the Fermi level from 0.08 to 0.40 per eV per atom."]}, "run_times": {"this_property": ["The learned potential PET-OMat, first guess at the structure, which DFT may not use (18 atoms): 9 s on 4 vCPUs (AMD EPYC).", "The learned potential PET-OMat, screening and relaxations of candidate slabs, 4 runs: from 79 s (at most 96 atoms, 1 face) to 5.1 min (at most 96 atoms, 8 faces) on 16 vCPUs (AMD EPYC), summing to 14 min.", "r²SCAN relaxation in a fixed cell, 4 runs (spin-polarised, cell with vacuum): from 54 s (36 atoms, 28 k-points, 5 steps) to 21 min (90 atoms, 14 k-points, 14 steps) on 16 vCPUs, summing to 27 min.", "r²SCAN single point, 7 runs (spin-polarised): from 55 s (18 atoms, 836 k-points) to 12 min (90 atoms, 33 k-points, cell with vacuum) on 16 vCPUs, summing to 32 min.", "Together these used 19 vCPU-hours.", "These runs were for 4 cuts of its faces together."]}}